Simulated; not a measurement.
{"formula": "CaAlIO6", "space_group": "P-31c", "property": "band gap", "method": {"name": "HSE06, without phonons or spin–orbit coupling, but for the values that name the coupling", "program": "dft", "known_error": "In our tests on crystals other than halides to which it gave 4 to 6 eV, HSE06 missed 14 measured band gaps by 0.4 eV on average, nearly always too narrow, and 28 edges of absorption by as much, either way."}, "notes": ["HSE06's band edges were sought on its k-mesh, at points where the ground state's bands lie at or near their edges, and where its own levels pointed to a narrower gap. So a place that symmetry doesn't fix is usually taken from those bands, and is only rough.", "The change that spin–orbit coupling makes to the gap is from HSE06 made self-consistent with it.", "Coordinates of k are in the reciprocal axes of the conventional cell."], "values": {"band_gap_eV": 5.06, "gap_type": "indirect", "valence_top_at": "near k = (0.37, 0, 0)", "conduction_bottom_at": "Γ", "least_direct_gap_eV": 5.16, "least_direct_gap_at": "Γ", "band_gap_with_spin_orbit_eV": 5.07, "least_direct_gap_with_spin_orbit_eV": 5.16}, "structure": {"cell": {"a": 5, "c": 10.123}, "sites": [["Ca", "2b", 0, 0, 0], ["Al", "2c", "1/3", "2/3", 0.25], ["I", "2d", "2/3", "1/3", 0.25], ["O", "12i", 0.0041, 0.3754, 0.6463]], "relaxed_in": "r²SCAN", "starting_structure": "a calculated one from the Alexandria database"}, "ground_state": {"method": "r²SCAN", "program": "dft", "energy_above_hull_meV_per_atom": 0, "band_gap_eV": 3.85, "band_gap_with_spin_orbit_eV": 3.86, "magnetic_order": "none"}, "run_times": {"this_property": ["HSE06 single point with band energies (18 atoms, 32 k-points, bands at 1 k-point): 15 s on 16 vCPUs (AMD EPYC).", "HSE06+SOC single point with band energies (18 atoms, 32 k-points, bands at 1 k-point): 1.9 min on 16 vCPUs (AMD EPYC).", "Together these used 35 vCPU-minutes."]}}